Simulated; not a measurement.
{"formula": "SrAuSn", "space_group": "P-6m2", "property": "Bader charges", "method": {"name": "r²SCAN, with Bader's analysis of the density", "program": "our DFT code", "known_error": "In our tests on over 100 crystals, our DFT code's and VASP's mean charges of an element differed by 0.01 e in the median, and by about 0.3 e at most, in perchlorates, where our DFT code's match a calculation with all the electrons."}, "notes": ["A Bader charge is not an oxidation state: in a salt it's usually smaller, and in an alloy it also counts how the atoms share the space.", "Our own script averages the atoms' charges, and gives any maximum of the density on a bond between two like atoms of a non-metal or metalloid to those atoms.", "Electrons between the atoms, as in an electride, count as an atom's unless the density has a maximum there.", "The values leave out spin–orbit coupling."], "structure": {"cell": {"a": 4.825, "c": 4.058}, "sites": [["Sr", "1a", 0, 0, 0], ["Au", "1d", "1/3", "2/3", 0.5], ["Sn", "1f", "2/3", "1/3", 0.5]], "relaxed_in": "r²SCAN", "starting_structure": "a calculated one from the Alexandria database"}, "values": {"mean_charges_e": {"Sr": 1.42, "Au": -1.08, "Sn": -0.33}, "mean_basin_volumes_Å3": {"Sr": 19.3, "Au": 31.7, "Sn": 30.8}}, "ground_state": {"method": "r²SCAN", "program": "our DFT code", "energy_above_hull_meV_per_atom": 21, "magnetic_order": "none"}, "notes_on_the_results": {"notes": ["The remaining notes are on the crystal's structure and ground state.", "The crystal lies 21 meV per atom above another structure of this formula, a measured one (COD 1510302) in space group Pnma."]}, "run_times": {"this_property": ["Our DFT code, r²SCAN single point with Bader charges (3 atoms, 3,136 k-points): 38 s on 4 vCPUs (Intel Xeon)."]}}